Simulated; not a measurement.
{"reaction": "Ti(C5Me5)(OiPr)3 → Ti(C5Me5)(OiPr)2 + OiPr", "what": "Loss of OiPr from triisopropoxo(pentamethylcyclopentadienyl)titanium as a radical, in the gas", "ligands": {"C5Me5": "pentamethylcyclopentadienyl", "OiPr": "isopropoxo"}, "about": "Each species is calculated as one uncharged molecule in vacuum, in its lowest form found, whatever its form in a real solid, liquid or vapour. Molecules are chosen to fill series, and some have never been made.", "series": ["Loss of X from Ti(C5Me5)X3 as a radical, in the gas", "Loss of OiPr from Ti(OiPr)3Z as a radical, in the gas"], "method": {"program": "The DFT code, in Gaussian basis sets, with all electrons and scalar relativity (X2C).", "structures": "Shapes, conformers and spins were searched with the learned potential OrbMol-v2. The lowest few of each spin were then relaxed in PBE0-D3(BJ), which also gave the harmonic vibrations. That used x2c-TZVPPall on C and H, and the energies' basis on other atoms.", "energies": "Single points on those structures, each with a search for lower electronic states, in x2c-TZVPPall (quadruple zeta from K on) with added diffuse functions, and with no counterpoise correction. Open shells are unrestricted, and so is a singlet where that lowers it. Each species has the spin that is lowest in ωB97M-V, which is the main method. ωB97M(2) is a double hybrid. Its second-order term can fail badly for a partly filled d shell, above all in the first row.", "thermal_terms": "An ideal gas at 1 bar, of rigid rotors with PBE0-D3(BJ)'s unscaled harmonic vibrations. The entropy of modes under about 100 cm⁻¹ is damped by Grimme's formula. Only one conformer counts, so entropies and free energies of floppy molecules are rough. All the methods share these terms, and the spin–orbit shift.", "charges_and_bond_orders": "Intrinsic charges and spin populations come from the DFT code's own form of intrinsic atomic orbitals, and bond orders are Wiberg–Mayer indices in similar orbitals.", "spin_orbit_coupling": "Only degenerate radicals' first-order lowering is counted, from their PBE0 orbitals, or for a free atom from the DFT code's built-in PBE atom."}, "check_against_measurements": "This reaction counts as unchecked, as the check had too few cases like it. On 30 measured transition metals' bond enthalpies (nearly all to F, Cl or methyl, and none of them to Zr or Hf), ωB97M-V is off by a mean of 18 kJ/mol (4.8%), and passes the marks that were set beforehand.", "check_of_the_search": "Of 139 random reactions that were searched again, with 2.5 times the effort and other random starts, 0 of 263 species and 2 of 32 saddles came out over 4 kJ/mol lower. The largest fall in a barrier was 41 kJ/mol (13%). The reaction enthalpies moved by a mean of 0.1 kJ/mol (0.04%). That leaves out 1 whose repeat hadn't ended.", "products_less_reactants": {"enthalpy_at_298_K_kJ_per_mol": {"ωB97M-V": 360.3, "PBE0-D3(BJ)": 353.7, "r²SCAN-D4": 376.5, "ωB97M(2)": 386.7}, "agreement": "The 4 values agree on its sign. They span 33 kJ/mol, or 9% of ωB97M-V's.", "its_parts_kJ_per_mol": {"ωB97M-V electronic energy": 370.9, "spin–orbit shift": 0.0, "PBE0-D3(BJ) zero-point energy": -11.4, "heating to 298 K": 0.8}, "PBE0-D3(BJ)_entropy_at_298_K_J_per_mol_K": 209, "ωB97M-V_Gibbs_energy_at_1_bar_kJ_per_mol": {"298 K": 298, "500 K": 253, "700 K": 208}, "D3(BJ)_dispersion's_part_of_PBE0's_value_kJ_per_mol": 33.9}, "the_broken_bond_in_PBE0-D3(BJ)": {"ligand": "OiPr", "distances_Å": {"Ti–O": 1.842}, "bond_order": 0.87, "relaxed_force_constant_N_per_m": 299, "ligand's_intrinsic_charge_e": -0.41, "ligand's_Bader_charge_e": -0.6, "electronic_energy_to_part_the_unrelaxed_fragments_kJ_per_mol": 422, "their_relaxation_afterwards_kJ_per_mol": {"the rest": -52, "the ligand": -5}}, "ceilings_on_the_rate": {"method": "A rough ceiling, as no path was searched: the equilibrium constant, times the rate at which the two products would rejoin if every collision of hard spheres 5 Å across did so, and at most kT/h. A barrier to rejoining, a change of spin or the need to line up makes the real rate lower, perhaps by powers of ten. It's the forward rate alone, in the high-pressure limit, so a small molecule at a reactor's pressure can be far slower, and a surface far faster. The rates aren't checked against measurements, and an error of 10 kJ/mol changes one 8-fold at 300 °C. The methods share their entropies, whose error can be tenfold too, and isn't in the spread.", "200 °C": {"log10_of_the_rate_per_s": {"ωB97M-V": -18.8, "PBE0-D3(BJ)": -18.1, "r²SCAN-D4": -20.6, "ωB97M(2)": -21.7}, "spread_across_methods_in_powers_of_ten": 3.6, "in_ωB97M-V": {"set_by": "the products' parting", "ΔH_kJ_per_mol": 359, "log10_of_the_prefactor_of_exp(−ΔH/RT)_per_s": 20.8}}, "300 °C": {"log10_of_the_rate_per_s": {"ωB97M-V": -11.8, "PBE0-D3(BJ)": -11.2, "r²SCAN-D4": -13.3, "ωB97M(2)": -14.2}, "spread_across_methods_in_powers_of_ten": 3.0, "in_ωB97M-V": {"set_by": "the products' parting", "ΔH_kJ_per_mol": 357, "log10_of_the_prefactor_of_exp(−ΔH/RT)_per_s": 20.7}}, "400 °C": {"log10_of_the_rate_per_s": {"ωB97M-V": -6.9, "PBE0-D3(BJ)": -6.4, "r²SCAN-D4": -8.2, "ωB97M(2)": -9.0}, "spread_across_methods_in_powers_of_ten": 2.6, "in_ωB97M-V": {"set_by": "the products' parting", "ΔH_kJ_per_mol": 356, "log10_of_the_prefactor_of_exp(−ΔH/RT)_per_s": 20.7}}}, "species": [{"species": "Ti(C5Me5)(OiPr)3", "name": "triisopropoxo(pentamethylcyclopentadienyl)titanium", "formula": "C19H36O3Ti", "spin": "singlet", "starts_relaxed": {"by the learned potential": 48, "by DFT, until clearly higher": 2}, "in_PBE0-D3(BJ)": {"bonds_to_the_centre": [{"ligand": "C5Me5", "count": 1, "binds": "by 5 of its 5 possible donor atoms", "distances_Å": {"Ti–C": [2.361, 2.367, 2.369, 2.392, 2.404]}, "sum_of_those_bonds'_orders": 1.1, "ligand's_intrinsic_charge_e": -0.27}, {"ligand": "OiPr", "count": 1, "distances_Å": {"Ti–O": 1.792}, "bond_order": 1.0, "relaxed_force_constant_N_per_m": 363, "ligand's_intrinsic_charge_e": -0.35}, {"ligand": "OiPr", "count": 1, "distances_Å": {"Ti–O": 1.826}, "bond_order": 0.9, "relaxed_force_constant_N_per_m": 296, "ligand's_intrinsic_charge_e": -0.4}, {"ligand": "OiPr", "count": 1, "distances_Å": {"Ti–O": 1.842}, "bond_order": 0.87, "relaxed_force_constant_N_per_m": 299, "ligand's_intrinsic_charge_e": -0.41}], "angles_degrees": {"C5Me5–Ti–O": [110, 116, 119], "O–Ti–O": [102, 104]}, "centre's_charge_e": {"intrinsic": 1.43, "Bader": 2.17}, "dipole_moment_D": 1.74, "highest_filled_level_eV": -6.07, "orbital_gap_eV": 5.54, "zero_point_energy_kJ_per_mol": 1357.8, "entropy_at_298_K_J_per_mol_K": 808, "strongest_harmonic_infrared_bands_[cm⁻¹,km/mol]": [[1027, 180], [1164, 196], [1214, 374], [3044, 276], [3128, 198]], "atoms_Å": "Ti 0.000 0.000 0.000; C -0.232 -1.336 -3.076; C -0.758 -1.477 -1.690; C -0.201 -2.266 -0.655; C 0.997 -3.139 -0.785; C -0.993 -2.081 0.507; C -0.771 -2.737 1.828; C -2.060 -1.203 0.174; C -3.172 -0.776 1.072; C -1.918 -0.838 -1.182; C -2.811 0.060 -1.962; H -0.403 -0.329 -3.458; H -0.721 -2.039 -3.758; H 0.840 -1.531 -3.116; H 1.384 -3.434 0.190; H 1.802 -2.627 -1.314; H 0.752 -4.051 -1.336; H 0.288 -2.921 2.011; H -1.144 -2.126 2.650; H -1.283 -3.702 1.879; H -4.100 -1.293 0.812; H -3.367 0.295 1.003; H -2.956 -1.007 2.115; H -3.285 -0.482 -2.784; H -3.602 0.474 -1.337; H -2.245 0.894 -2.382; C 0.561 0.796 3.931; C -0.597 0.900 2.957; C -1.266 2.261 3.005; O -0.142 0.649 1.664; H 0.222 0.959 4.956; H 1.320 1.545 3.693; H 1.023 -0.191 3.872; H -1.342 0.137 3.222; H -2.087 2.307 2.288; H -0.545 3.041 2.750; H -1.663 2.465 4.001; C 4.031 0.546 -0.202; C 2.891 0.065 0.676; C 3.295 -1.124 1.528; O 1.799 -0.279 -0.134; H 4.892 0.836 0.403; H 3.720 1.406 -0.796; H 4.338 -0.249 -0.885; H 2.595 0.884 1.348; H 2.455 -1.452 2.143; H 3.604 -1.956 0.892; H 4.125 -0.866 2.190; C -0.468 3.808 -0.774; C 0.452 2.623 -0.998; C 1.279 2.765 -2.261; O -0.324 1.451 -1.088; H -1.164 3.901 -1.611; H -1.047 3.670 0.140; H 0.101 4.736 -0.689; H 1.139 2.558 -0.140; H 1.904 1.881 -2.401; H 1.924 3.645 -2.215; H 0.621 2.861 -3.128"}}, {"species": "Ti(C5Me5)(OiPr)2", "name": "diisopropoxo(pentamethylcyclopentadienyl)titanium", "formula": "C16H29O2Ti", "spin": "doublet", "⟨S²⟩_in_ωB97M-V": 0.753, "starts_relaxed": {"by the learned potential": 40, "by DFT, until clearly higher": 2}, "in_PBE0-D3(BJ)": {"bonds_to_the_centre": [{"ligand": "C5Me5", "count": 1, "binds": "by 5 of its 5 possible donor atoms", "distances_Å": {"Ti–C": [2.332, 2.337, 2.338, 2.366, 2.367]}, "sum_of_those_bonds'_orders": 1.08, "ligand's_intrinsic_charge_e": -0.38}, {"ligand": "OiPr", "count": 2, "distances_Å": {"Ti–O": 1.811}, "bond_order": 0.94, "relaxed_force_constant_N_per_m": 350, "ligand's_intrinsic_charge_e": -0.41}], "angles_degrees": {"C5Me5–Ti–O": [122, 124], "O–Ti–O": [114]}, "centre's_charge_e": {"intrinsic": 1.2, "Bader": 1.81}, "centre's_intrinsic_spin_population": 1.04, "dipole_moment_D": 1.21, "highest_filled_level_eV": -4.85, "orbital_gap_eV": 4.2, "zero_point_energy_kJ_per_mol": 1098.5, "entropy_at_298_K_J_per_mol_K": 718, "strongest_harmonic_infrared_bands_[cm⁻¹,km/mol]": [[1054, 274], [1205, 592], [1226, 248], [3038, 204], [3127, 149]], "atoms_Å": "Ti 0.000 0.000 0.000; C 3.352 -0.120 -0.508; C 2.136 -0.919 -0.177; C 1.652 -1.212 1.124; C 2.247 -0.732 2.404; C 0.517 -2.052 0.995; C -0.278 -2.637 2.114; C 0.324 -2.311 -0.390; C -0.746 -3.176 -0.966; C 1.323 -1.619 -1.109; C 1.516 -1.614 -2.588; H 4.247 -0.750 -0.520; H 3.270 0.345 -1.492; H 3.523 0.675 0.219; H 1.495 -0.639 3.188; H 3.012 -1.426 2.765; H 2.721 0.243 2.286; H 0.137 -3.599 2.432; H -1.315 -2.811 1.824; H -0.286 -1.983 2.986; H -0.438 -4.225 -0.984; H -1.666 -3.119 -0.382; H -0.991 -2.888 -1.988; H 1.729 -0.613 -2.967; H 0.632 -1.982 -3.109; H 2.354 -2.256 -2.875; C -3.252 -0.159 -2.322; C -1.790 0.137 -2.605; C -1.616 1.379 -3.460; O -1.101 0.293 -1.408; H -3.345 -1.055 -1.706; H -3.703 0.676 -1.782; H -3.807 -0.316 -3.249; H -1.365 -0.719 -3.153; H -0.557 1.568 -3.643; H -2.034 2.247 -2.945; H -2.120 1.267 -4.422; C -0.312 3.493 2.075; C -0.060 2.042 2.440; C -1.063 1.532 3.459; O -0.111 1.255 1.295; H -1.310 3.602 1.646; H -0.237 4.137 2.955; H 0.416 3.830 1.336; H 0.947 1.964 2.877; H -0.862 0.488 3.704; H -2.074 1.598 3.052; H -1.019 2.118 4.380"}}, {"species": "OiPr", "name": "isopropoxyl radical", "formula": "C3H7O", "smiles": "CC(C)[O]", "spin": "doublet", "⟨S²⟩_in_ωB97M-V": 0.754}], "run_times": ["search over shapes, conformers and spins, with the learned potential OrbMol-v2, 3 runs (11 to 59 atoms): 14 to 1,243 s each on 4 vCPUs (AMD EPYC).", "PBE0-D3(BJ) relaxations and vibrations, in the DFT code, 2 runs (48 to 59 atoms): 1,943 to 2,313 s each on 32 vCPUs (Intel Xeon).", "single points in four functionals, with PBE0's charges and bond orders, in the DFT code, 2 runs (48 to 59 atoms): 653 to 692 s each on 32 vCPUs (Intel Xeon).", "PBE0-D3(BJ) relaxations and vibrations, in the DFT code (11 atoms): 35 s on 4 vCPUs (AMD EPYC).", "single points in four functionals, with PBE0's charges and bond orders, in the DFT code (11 atoms): 49 s on 4 vCPUs (AMD EPYC).", "PBE0-D3(BJ) single points of the two unrelaxed fragments, in the DFT code (48 atoms): 67 s on 16 vCPUs (AMD EPYC)."]}